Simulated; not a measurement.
{"material": "A free film of tetragonal (P4₂/nmc) Hf0.5Zr0.5O2 with (100) faces, 8 layers of cations thick, at its crystal's own lattice, with 2 × (O replaced by 2 F) on each face of the cell", "series": ["A free film of tetragonal (P4₂/nmc) Hf0.5Zr0.5O2 with (100) faces, 8 layers of cations thick, at its crystal's own lattice, with both faces ended alike. What changes is the ending.", "A free film of a compound in the phase tetragonal (P4₂/nmc) with (100) faces, 8 layers of cations thick, at its crystal's own lattice, with 2 × (O replaced by 2 F) on each face of the cell. What changes is the compound.", "A free film of Hf0.5Zr0.5O2 with faces that come from the fluorite cube's {110}, 8 layers of cations thick, at its crystal's own lattice, with 2 × (O replaced by 2 F) on each face of the cell. What changes is the phase and its face.", "A free film of tetragonal (P4₂/nmc) Hf0.5Zr0.5O2 with (100) faces, 8 layers of cations thick, at its crystal's own lattice, with n × (O replaced by 2 F) on each face of the cell. What changes is the number n."], "method": "Plane-wave PAW DFT in VASP 6.6.1, with static nuclei and a 600 eV cutoff, on a neutral periodic film of Hf8Zr8O28F8 with 14 Å of vacuum and a dipole correction. It was cut from the crystal's r²SCAN+rVV10 structure (indexed on a cell of 3.580, 3.580 and 5.181 Å at 90.0°, 90.0° and 90.0°), with a face of 5.181 × 7.160 Å at 90.0°. Hf and Zr fill alternate planes, which cross the film. Energies are on a 2×1 k-mesh that is shifted off Γ. Levels are on a 2×2 one with Γ, which can miss a band's edge, and so are HSE06's energies, as differences from r²SCAN+rVV10's. One-shot HSE06 is HSE06's energy and levels on r²SCAN+rVV10's orbitals, without self-consistency. There is no vibrational energy, substrate or electrode. The learned potential PET-MAD, with an electrostatic term of ours, relaxed 865 arrangements of a face on 2 cuts of the crystal, with the inside held, and then 59 whole films. It also relaxed 2 starts made from the forms that like films take at another thickness or strain, in a smaller cell or in a like compound, or from its own with Hf and Zr exchanged. With steps from PET-MAD, r²SCAN+rVV10 relaxed 6 structures, and this is the lowest that keeps the phase. The others ended +0.07, +0.07, +0.08, +0.12 and -0.68 eV from it. No larger cell was searched, and no other phase unless this film or a like one fell into it. Every atom was free, with no symmetry. The other functionals' values are single points on that structure and on its crystal's. By our own marks, a film keeps its phase if at most a twentieth of its middle layers' bonds break, as few are new, and as vectors they lie within 0.3 Å of the crystal's on average, and keep 40% of the differences between their lengths. A bond that moves by over 1.2 Å counts as broken.", "known_errors": ["We have no measured energy for this sort of ending.", "The crystals' ionisation energies in HSE06, one-shot or self-consistent, against 9 from photoemission on oxides and GaN: 7% off on average (our mark is 10%), and 3 are too large in size; the changes between them are 71% off (mark 50%), and 24 of 27 go the right way. This missed our marks.", "A search with twice the effort, from another seed, found a lower form, by over 0.02 J/m², in 3 of 34 films with an ending or moved ions that keep their phase. The largest gain was 0.09 J/m², or 8% of their mean surface energy.", "The records give the forms so found, but a film with no such start may have missed as much.", "In PBEsol, Quantum ESPRESSO's energies for each area differ from VASP's by 1.1% on average, in 82 of our bare films.", "On average over the 306 of our bare Hf0.5Zr0.5O2 films that had both, one-shot HSE06 differs from self-consistent HSE06 by 0.2% in the energy for each area, +0.05 eV (+0.6%) in the ionisation energy and +0.13 eV (+2.4%) in the gap."], "doubts": ["Some of these results are doubtful; see the notes after them."], "thickness_at_the_crystal's_density_nm": 1.43, "r²SCAN+rVV10_phase": "Of the 96 bonds that its middle has as cut, it has broken 0, and it has made 0 new. As vectors they lie 0.04 Å from the crystal's, and have 95% of the differences between their lengths. The coordination there is 6.8. So it keeps its phase. It is only metastable, as another film that was found lies 0.68 eV a cell (42 meV per cation) lower in r²SCAN+rVV10, at the same lattice. Of the 96 bonds that that one's middle has as cut, it has broken 8, and it has made 0 new. As vectors they lie 0.45 Å from the crystal's, and have 19% of the differences between their lengths. The coordination there is 6.2. So it has left its phase, as it was cut. Of the compound's crystals that we calculated, each turned and strained to fit, the nearest to its middle is tetragonal (P4₂/nmc), with the atoms a root-mean-square 0.21 Å off, and the next is non-polar orthorhombic (Pbcn), at 0.43 Å. That is no close fit.", "energies": {"about": "The film's energy over that of its crystal and the gases, for the area of its two faces, so it's their mean. The cell takes up 8 HF and gives off 4 H2O, as free molecules at 0 K.", "surface_energy_J_per_m2": {"r²SCAN+rVV10": -0.289, "r²SCAN": -0.488, "PBEsol": -0.389, "LDA": -0.365, "one-shot HSE06": -0.464}, "the_compound's_usual_phase": "monoclinic (P2₁/c)", "the_film's_energy_over_that_phase's_crystal_and_the_gases_meV_per_cation": {"r²SCAN+rVV10": 11.0, "r²SCAN": -27.5, "PBEsol": -6.0, "LDA": -21.2, "one-shot HSE06": -8.7}, "its_own_crystal's_part_of_that_meV_per_cation": {"r²SCAN+rVV10": 94.5, "r²SCAN": 113.7, "PBEsol": 106.7, "LDA": 84.5, "one-shot HSE06": 125.5}, "coverage": "5.39 × (O replaced by 2 F) per nm²", "energy_of_the_change_from_the_bare_film_eV": {"for": "each (O replaced by 2 F)", "r²SCAN+rVV10": -2.535, "r²SCAN": -2.47, "PBEsol": -2.245, "LDA": -2.543, "one-shot HSE06": -2.324, "methods_agree_on_the_sign": "yes"}}, "r²SCAN+rVV10_stress": {"about": "The film's stress beyond its crystal's, as the mean of its two faces. It's positive where a face would shrink, and x is along the cell's first axis.", "surface_stress_N_per_m": {"xx": -0.45, "yy": 0.46, "xy": -0.01}}, "levels_eV": {"the_top's_vacuum_over_the_bottom's": {"r²SCAN+rVV10": 0.0, "r²SCAN": 0.0, "PBEsol": 0.0, "LDA": 0.0}, "about_the_edges": "Against the vacuum beside each face. The film's own edges are its last filled and first empty levels, wherever in the film they lie. The crystal's edges are those of the bulk, placed by the mean potential at the middle layers' cations, so they leave out surface states and confinement.", "the_film's_own_edges": {"r²SCAN+rVV10": {"top": {"ionisation_energy": 9.88, "electron_affinity": 4.93}, "bottom": {"ionisation_energy": 9.88, "electron_affinity": 4.93}, "gap": 4.95}, "one-shot HSE06": {"top": {"ionisation_energy": 10.62, "electron_affinity": 4.42}, "bottom": {"ionisation_energy": 10.62, "electron_affinity": 4.42}, "gap": 6.2}}, "the_crystal's_edges": {"r²SCAN+rVV10": {"top": {"ionisation_energy": 9.91, "electron_affinity": 5.1}, "bottom": {"ionisation_energy": 9.91, "electron_affinity": 5.1}, "gap": 4.81}, "one-shot HSE06": {"top": {"ionisation_energy": 10.61, "electron_affinity": 4.59}, "bottom": {"ionisation_energy": 10.61, "electron_affinity": 4.6}, "gap": 6.01}}, "change_in_the_crystal's_ionisation_energy_from_the_bare_film_as_the_faces'_mean": {"r²SCAN+rVV10": 2.68, "one-shot HSE06": 2.68, "methods_agree_on_the_sign": "yes"}}, "r²SCAN+rVV10_structure": {"about": "Coordinations are Hoppe's effective ones, with their weighted bond lengths. An anion's charge is Bader's, with its hydrogens'. A face's anions are those down to 1.2 Å under its outer layer of cations.", "space_group_within_0.05_A": "P-1", "its_cut_leaves_two_like_faces": true, "the_crystal": {"coordination": 6.7, "bond_A": 2.15, "bader_charge_e": 2.68, "anions": ["8 O on 4 cations at 2.22 Å, -1.34 e"]}, "layers_of_cations_from_the_top": {"coordination": [5.3, 7.0, 6.9, 6.8, 6.8, 6.9, 7.0, 5.3], "bond_A": [2.054, 2.148, 2.159, 2.151, 2.152, 2.159, 2.147, 2.054], "bader_charge_e": [2.7, 2.71, 2.68, 2.68, 2.68, 2.68, 2.71, 2.7]}, "spacings_between_them_A": [1.707, 1.813, 1.773, 1.809, 1.772, 1.814, 1.706], "their_changes_from_the_crystal's_percent": [-4.7, 1.3, -1.0, 1.0, -1.0, 1.4, -4.7], "each_face's_anions_and_any_foreign_ones_inside": {"top": ["2 F on 1 cation at 1.89 Å, -0.66 e", "2 F on 3 cations at 2.30 Å, -0.78 e", "2 O on 3 cations at 2.09 Å, -1.29 e"], "bottom": ["2 F on 1 cation at 1.89 Å, -0.66 e", "2 F on 3 cations at 2.30 Å, -0.78 e", "2 O on 3 cations at 2.09 Å, -1.29 e"]}, "cell_A": [[5.181, 0.0, 0.0], [0.0, 7.16, 0.0], [0.0, 0.0, 30.1]], "fractional_positions": {"F": "0.9531 0.2518 0.7674; 0.9637 0.7486 0.7667; 0.7362 0.9961 0.7082; 0.7325 0.5039 0.7079; 0.7710 0.2479 0.2921; 0.7672 0.7542 0.2918; 0.5416 0.0026 0.2334; 0.5481 0.4991 0.2326", "Zr": "0.0384 0.2507 0.7065; 0.5076 0.0007 0.6490; 0.0054 0.7502 0.5887; 0.5028 0.5001 0.5300; 0.0010 0.2508 0.4700; 0.4985 0.0006 0.4114; 0.9961 0.7502 0.3510; 0.4649 0.5001 0.2936", "Hf": "0.0372 0.7507 0.7053; 0.5095 0.5007 0.6494; 0.0044 0.2507 0.5892; 0.5032 0.0009 0.5301; 0.0009 0.7501 0.4699; 0.4995 0.5002 0.4108; 0.9941 0.2501 0.3506; 0.4664 0.0001 0.2947", "O": "0.2284 0.9999 0.7032; 0.2287 0.5014 0.7030; 0.8050 0.2516 0.6502; 0.8032 0.7488 0.6498; 0.3116 0.7494 0.6456; 0.3130 0.2518 0.6452; 0.7062 0.4987 0.5895; 0.2059 0.0016 0.5890; 0.7076 0.0021 0.5889; 0.2046 0.4995 0.5887; 0.8028 0.2505 0.5300; 0.3020 0.2488 0.5298; 0.3024 0.7521 0.5298; 0.8022 0.7505 0.5294; 0.7018 0.0005 0.4707; 0.2021 0.5020 0.4702; 0.2017 0.9988 0.4702; 0.7013 0.5007 0.4700; 0.2994 0.2516 0.4113; 0.7963 0.7493 0.4111; 0.2980 0.7492 0.4110; 0.7977 0.2520 0.4105; 0.1906 0.4991 0.3547; 0.1919 0.0015 0.3546; 0.7004 0.0023 0.3501; 0.6985 0.4995 0.3499; 0.2748 0.2493 0.2970; 0.2750 0.7513 0.2968"}}, "notes_on_the_results": {"doubts": ["Any faces with which it leaves its phase are passed over, so its faces needn't be those that it has at other thicknesses.", "The bare film that its change counts from is only metastable, 0.30 J/m² over one that has left the phase, in r²SCAN+rVV10.", "No barrier towards the lower film was calculated, so this one may only rest on a shoulder on the way there."]}, "run_times": ["a crystal's r²SCAN+rVV10 relaxation in VASP, with steps from PET-MAD, 6 runs (12 to 24 atoms): 246 to 776 s each on 16 vCPUs (AMD EPYC, Intel Xeon).", "a search of the faces with the learned potential PET-MAD, 6 runs (48 to 52 atoms): 165 to 532 s each on 16 vCPUs (AMD EPYC, Intel Xeon).", "a film's r²SCAN+rVV10 relaxation in VASP, with steps from PET-MAD, 13 runs (48 to 52 atoms): 523 to 2,142 s each on 16 vCPUs (AMD EPYC, Intel Xeon).", "relaxations with the learned potential PET-MAD, 5 runs (48 to 52 atoms): 30 to 115 s each on 8 vCPUs (AMD EPYC, Intel Xeon).", "a film's single points in VASP, in r²SCAN+rVV10, r²SCAN, PBEsol and the LDA, with Bader's charges by critic2, 2 runs (48 to 52 atoms): 648 to 778 s each on 16 vCPUs (AMD EPYC).", "a film's one-shot HSE06 single point in VASP, after one in r²SCAN+rVV10, 2 runs (48 to 52 atoms): 612 to 1,272 s each on 16 vCPUs (AMD EPYC).", "a crystal's single points in VASP, in r²SCAN+rVV10, r²SCAN, PBEsol and the LDA, with Bader's charges by critic2 (12 atoms): 167 s on 8 vCPUs (AMD EPYC).", "a crystal's one-shot HSE06 single point in VASP, after one in r²SCAN+rVV10, 3 runs (12 atoms): 121 to 210 s each on 8 vCPUs (AMD EPYC, Intel Xeon).", "a crystal's single points in VASP, in r²SCAN+rVV10, r²SCAN, PBEsol and the LDA, with Bader's charges by critic2, 2 runs (12 atoms): 173 to 322 s each on 16 vCPUs (AMD EPYC).", "a film's HSE06 single point in VASP, after one in r²SCAN+rVV10 (48 atoms): 4,348 s on 32 vCPUs (AMD EPYC).", "a crystal's HSE06 single point in VASP, after one in r²SCAN+rVV10 (12 atoms): 1,375 s on 32 vCPUs (AMD EPYC).", "a molecule's r²SCAN+rVV10 relaxation in VASP, and its single points in the other functionals, 2 runs (2 to 3 atoms): 457 to 496 s each on 16 vCPUs (AMD EPYC)."]}